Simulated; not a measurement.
{"formula": "Y3Ga5O12", "space_group": "Ia-3d", "property": "relaxed structure and ground state", "method": {"name": "MS2", "program": "VASP 6.6.1", "in_general": "The crystal is relaxed with density functional theory in VASP, a plane-wave PAW code, using MS2, a meta-GGA functional, with spin. DFT starts from a learned potential's guess (PET-MAD or PET-OMat) where that lies near the starting structure, and from the starting structure too where the guess goes far. A few collinear magnetic orders are tried wherever a moment survives, and the relaxation keeps the starting symmetry unless such an order lowers it. All this is at 0 K, for perfectly ordered crystals, without zero-point energy, spin–orbit coupling, a Hubbard U or long-range dispersion forces. VASP gives the energies, forces and stresses, and our own optimiser moves the atoms and the cell, with the stress corrected for the finite cutoff. In our tests, runs on one structure settled in states up to 0.17 eV per atom apart, and volumes were up to 8% too small."}, "structure": {"cell": {"a": 12.296}, "sites": [["Y", "24c", 0.125, 0, 0.25], ["Ga", "16a", 0, 0, 0], ["Ga", "24d", 0.375, 0, 0.25], ["O", "96h", 0.0271, 0.0557, 0.65]], "relaxed_in": "MS2", "starting_structure": "a measured one from the Crystallography Open Database", "before_relaxation": {"space_group": "Ia-3d", "cell": {"a": 12.273}, "sites": [["Y", "24c", 0.125, 0, 0.25], ["Ga", "16a", 0, 0, 0], ["Ga", "24d", 0.375, 0, 0.25], ["O", "96h", 0.0274, 0.0546, 0.6493]]}}, "values": {"volume_Å3_per_atom": 11.62, "density_g_per_cm3": 5.77, "formation_energy_eV_per_atom": -2.626, "band_gap_eV": 3.74, "least_direct_gap_eV": 3.74, "magnetic_order": "none"}, "measured": ["Measured at an unlisted temperature: a = 12.273 Å (Nakatsuka et al., Acta Crystallographica B, 1995; COD 2101373). The relaxed volume is 0.6% larger. In the measured cell, the relaxed fractional coordinates put every atom within 0.02 Å of its measured place."], "notes_on_the_results": {"notes": ["Relaxed Y₃Ga₅O₁₂: space group Ia-3d, 80 atoms in the primitive cell, 11.62 Å³ per atom, 5.77 g/cm³", "Neighbours: Y has 8 O (4 at 2.34 and 4 at 2.43 Å). Ga1 has 6 O at 2.00 Å [GaO₆ octahedron, angles 84 to 96°]. Ga2 has 4 O at 1.85 Å [GaO₄ tetrahedron, angles 99 to 115°]. O has 2 Ga at 1.85 and 2.00 Å (127° apart) and 2 Y at 2.34 and 2.43 Å. The shortest Y–Ga distance is 3.07 Å, Ga–Ga 3.44 Å and Y–Y 3.76 Å.", "Formation energy: −2.626 eV per atom, from hcp Y (space group P6_3/mmc, ferromagnetic in MS2, unlike the real metal), α-Ga (space group Cmce) and O₂ molecules.", "Magnetism: no moments survive from a start with parallel spins.", "Band gap (MS2): 3.74 eV, direct, at Γ."]}, "run_times": {"this_calculation": ["The learned potential PET-MAD, first guess at the structure, which DFT may not use (80 atoms): 13 s on 4 vCPUs (AMD EPYC).", "VASP, MS2 single point, 2 runs (80 atoms): 23 min (3×3×3 k-mesh) and 91 min (2×2×2 k-mesh, spin-polarised, light settings) on 16 vCPUs (AMD EPYC).", "The learned potential PET-OMat, finite-difference Hessian to precondition DFT's relaxation (80 atoms): 11 s on 4 vCPUs (Intel Xeon).", "VASP, MS2 relaxation (80 atoms, 2×2×2 k-mesh, 3 steps): 56 min on 16 vCPUs (AMD EPYC).", "VASP, MS2 single point with band energies (80 atoms, 3×3×3 k-mesh, bands at 10 k-points): 63 min on 16 vCPUs (AMD EPYC).", "Together these used 62 vCPU-hours."]}}